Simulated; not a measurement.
{"formula": "Tl2MnCr2Se6", "space_group": "C2/m", "property": "relaxed structure and formation energy", "method": {"name": "r²SCAN", "program": "our DFT code", "known_error": "On magnetic metals in our tests, it missed measured formation enthalpies by 0.08 eV per atom and volumes by 2% on average. Its competing phases and elements may have used any of our builds. Put on one zero, their energies agreed within 0.13 meV per atom in nine of ten, but about one magnetic run in fifty ended in another state."}, "notes": ["A learned potential took the relaxation's first steps, and DFT finished it. No distortion of lower symmetry was looked for, except any that an order of spins or orbitals brings, so the crystal may be unstable against one.", "The values with spin–orbit coupling rest on a further run, with no atom moved and the spins started along c. All the others leave it out. In our tests on six compounds, our DFT code and VASP differed by 0.01 eV per atom on average in the coupling's effect on the formation energy.", "The hull is built from a list of measured and predicted phases of these elements, in the same method. Most of those were relaxed by a learned potential and then loosely by DFT, which in a few left the potential's cell as it was.", "In our tests the cohesive energies of 22 transition metals missed by 0.4 eV per atom on average, and a compound carries its elements' errors in proportion.", "Without spin–orbit coupling, which lowers free atoms of Tl, Pb, Bi and Po, the cohesive energy is too high.", "The states at the Fermi level are averaged over about 0.1 eV.", "A label such as Se1 counts that element's sites, in the structure's order.", "Our list of phases has no other structure of this formula, so none was compared.", "Without a U, r²SCAN can turn an insulating sulfide or selenide with moments into a metal, as r²SCAN did GaV₄S₈ in our tests, though most such metals had no gap in HSE06 either.", "r²SCAN can give a metal moments that are too large, or that the real one lacks, and can choose the wrong order."], "values": {"formation_energy_eV_per_atom": -0.717, "energy_above_hull_meV_per_atom": 0, "cohesive_energy_eV_per_atom": 3.4, "band_gap_eV": 0.0, "states_at_fermi_level_per_eV_per_atom": 0.14, "unenhanced_sommerfeld_coefficient_mJ_per_K2_per_mol_of_atoms": 0.32, "density_g_per_cm3": 6.36, "volume_Å3_per_atom": 24.73, "magnetic_order": "ferromagnetic", "kind_of_order_is_decided_in_this_method": true, "net_moment_μB_per_formula_unit": 9.02, "formation_energy_with_spin_orbit_eV_per_atom": -0.692, "band_gap_with_spin_orbit_eV": 0.0, "states_at_fermi_level_with_spin_orbit_per_eV_per_atom": 0.17, "dimensions_of_bonding": 3, "is_polar": false, "nearest_neighbours_Å": {"Mn–Se": 2.52, "Cr–Se": 2.54, "Tl–Se": 3.22}, "neighbours": {"Tl": "6 Se (2 at 3.22, 2 at 3.24 and 2 at 3.26 Å) and 3 Tl (2 at 3.68 and 1 at 3.79 Å)", "Mn": "6 Se (2 at 2.52 and 4 at 2.53 Å) [MnSe₆ octahedron, angles 86 to 94°]", "Cr": "6 Se (4 at 2.54 and 2 at 2.56 Å) [CrSe₆ octahedron, angles 85 to 95°]", "Se1": "1 Mn at 2.52 Å, 2 Cr at 2.56 Å and 2 Tl at 3.24 Å", "Se2": "1 Mn at 2.53 Å, 2 Cr at 2.54 Å and 2 Tl at 3.22 and 3.26 Å"}, "shortest_distances_of_other_pairs_Å": {"Cr–Cr": 3.69, "Mn–Cr": 3.7}, "lowest_mixture_of_other_formulas": [{"formula": "Tl3MnCr3Se8", "space_group": "R-3m", "share_of_atoms": 0.909, "formation_energy_eV_per_atom": -0.715, "structure_is_from": "Alexandria"}, {"formula": "MnSe2", "space_group": "P-3m1", "share_of_atoms": 0.091, "formation_energy_eV_per_atom": -0.675, "structure_is_by_analogy": true}], "energy_above_that_mixture_meV_per_atom": -6}, "structure": {"cell": {"a": 6.425, "b": 11.171, "c": 7.901, "beta": 106.39}, "sites": [["Tl", "4g", 0, 0.1695, 0], ["Mn", "2c", 0, 0, 0.5], ["Cr", "4h", 0, 0.3311, 0.5], ["Se", "4i", 0.2691, 0, 0.3209], ["Se", "8j", 0.2286, 0.1646, 0.6803]], "relaxed_in": "r²SCAN", "before_relaxation": {"source": "a calculated one from the Alexandria database", "space_group": "C2/m", "cell": {"a": 6.442, "b": 11.19, "c": 7.925, "beta": 106.21}, "sites": [["Tl", "4g", 0, 0.1689, 0], ["Mn", "2c", 0, 0, 0.5], ["Cr", "4h", 0, 0.3307, 0.5], ["Se", "4i", 0.27, 0, 0.3224], ["Se", "8j", 0.2277, 0.1647, 0.679]]}}, "notes_on_the_results": {"notes": ["Through its 6 Se, Tl shares edges with 3 Tl, 2 Mn and 4 Cr, and corners with 2 Mn and 4 Cr. Through its 6 Se, Mn shares edges with 4 Tl and 6 Cr, and corners with 4 Tl. Through its 6 Se, Cr shares edges with 4 Tl, 3 Mn and 3 Cr, and corners with 4 Tl.", "The formation energy is relative to hcp Tl, antiferromagnetic δ-Mn (lower in r²SCAN than its usual form), antiferromagnetic bcc Cr and trigonal Se.", "The MnSe₂ in the mixture lies 46 meV per atom below a measured form, which is in space group Pa-3 (COD 1010097).", "The relaxed crystal is itself among the listed phases, one from Alexandria.", "It has no gap, as the valence and conduction bands overlap, by at least 0.33 eV.", "With spin–orbit coupling it has no gap, as the valence and conduction bands, of both spins together, overlap by at least 0.43 eV. Without it there is none, as they overlap by at least 0.33 eV. The two overlaps come from different k-points, so a change in them needn't all be the coupling's."]}, "run_times": {"relaxation_and_ground_state": ["The learned potential PET-OMat, first guess at the structure, which DFT may not use (11 atoms): 14 s on 4 vCPUs (AMD EPYC).", "Our DFT code, r²SCAN single point (11 atoms, 40 k-points, spin-polarised): 25 s on 4 vCPUs (Intel Xeon).", "Our DFT code, r²SCAN single point, 15 runs (spin-polarised, light settings): from 16 s (11 atoms, 160 k-points) to 2.1 min (44 atoms, 60 k-points) on 16 vCPUs (Intel Xeon), summing to 9.4 min.", "Our DFT code, r²SCAN relaxation, 3 runs (spin-polarised): from 65 s (11 atoms, 384 k-points, 2 steps) to 92 s (11 atoms, 180 k-points, 7 steps) on 16 vCPUs (Intel Xeon), summing to 4.0 min.", "Our DFT code, r²SCAN single point with band energies, 4 runs (11 atoms, 384 k-points, spin-polarised): from 39 s (bands at 17 k-points) to 91 s (bands at 227 k-points) on 16 vCPUs (Intel Xeon), summing to 3.9 min.", "Our DFT code, r²SCAN single point with density of states (11 atoms, 80 k-points, 640-point k-mesh for the density of states, spin-polarised): 49 s on 16 vCPUs (Intel Xeon).", "Our DFT code, r²SCAN+SOC single point with density of states (11 atoms, 80 k-points, 640-point k-mesh for the density of states): 1.9 min on 16 vCPUs (Intel Xeon).", "Our DFT code, r²SCAN+SOC single point with band energies (11 atoms, 80 k-points, bands at 14 k-points): 23 s on 16 vCPUs (AMD EPYC).", "Together these used 5.5 vCPU-hours."]}}